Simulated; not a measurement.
{"formula": "Y4Rh3", "space_group": "R-3m", "property": "plasma frequency and Fermi velocity", "method": {"name": "r²SCAN", "program": "The DFT code and BoltzTraP2 26.3.1", "known_error": "In our tests on 28 metals, its plasma frequencies missed the measured ones by 13% in the median and were mostly too high, most of all in the magnets Fe and FeSn, at 1.7 and 2.6 times the measured."}, "notes": ["BoltzTraP2 interpolated the bands from 1030 irreducible k-points. The sums over the Fermi surface are at 300 K, without spin–orbit coupling. The plasma frequency is Drude's, unscreened. All electrons are taken to have one mean free path λ, which isn't calculated. Correlations that make electrons heavier are left out."], "values": {"plasma_frequency_eV": 3.7, "rms_fermi_velocity_1e5_m_per_s": 5.02, "resistivity_times_mean_free_path_1e-16_ohm_m2": 18.6, "lowest_plasma_frequency_eV": 3.69, "highest_plasma_frequency_eV": 3.73, "resistivity_times_mean_free_path_along_best_axis_1e-16_ohm_m2": 18.4, "resistivity_times_mean_free_path_along_worst_axis_1e-16_ohm_m2": 18.7}, "structure": {"cell": {"a": 4.798, "c": 23.73}, "sites": [["Y", "6c", 0, 0, 0.125], ["Y", "6c", 0, 0, 0.3757], ["Rh", "3a", 0, 0, 0], ["Rh", "6c", 0, 0, 0.2509]], "relaxed_in": "r²SCAN", "starting_structure": "a calculated one from the Alexandria database"}, "ground_state": {"method": "r²SCAN", "program": "dft", "energy_above_hull_meV_per_atom": 12, "magnetic_order": "none"}, "notes_on_the_results": {"notes": ["The plasma frequency is 3.69 eV in the ab plane and 3.73 along c, with a root mean square of 3.70. On their own k-mesh, these sums have 0.47 states per eV and atom at the Fermi level.", "The resistivity times λ is 18.7 × 10⁻¹⁶ Ω m² in the ab plane and 18.4 along c, with a harmonic mean of 18.6.", "The remaining notes are on the crystal's structure and ground state.", "An estimate puts this formula's other structure higher. It rests on a stored DFT result in the DFT code's r²SCAN."]}, "run_times": {"this_property": ["r²SCAN single point with band energies, 2 runs (7 atoms, 256 k-points): 12 s (bands at 58 k-points) and 18 s (bands at 144 k-points) on 4 vCPUs (AMD EPYC).", "r²SCAN single point with band energies, 5 runs (7 atoms, 256 k-points): from 6 s (bands at 396 k-points) to 14 s (bands at 1,030 k-points) on 16 vCPUs (AMD EPYC), summing to 51 s.", "BoltzTraP2, band interpolation and Boltzmann transport, 4 runs (7 atoms, 3 bands): from 3 s (396 irreducible k-points) to 7 s (1,030 irreducible k-points) on 4 vCPUs (AMD EPYC), summing to 19 s.", "Together these used 17 vCPU-minutes."]}}